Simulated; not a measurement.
{"property": "how strain changes a hop's barrier", "host": "In0.5Ga0.5As ordered in (001) planes", "formula": "InGaAs2", "defect": "P on a site of As paired with a vacancy of As", "symbol": "P_As–v_As", "method": "Plane-wave PAW DFT in our DFT code, in a supercell of 256 sites with one k-point away from Γ, Gaussian smearing of 0.01 eV and no symmetry, at 0 K and without vibrations, dispersion or spin–orbit coupling. The starts are the lowest form and the highest saddle of the lowest path for long-range travel that a search with elastic bands had found in r²SCAN, without strain and with an older build. That path keeps the vacancy within 5.8 Å of the guest. r²SCAN relaxed the atoms to 0.005 eV/Å without strain, and to 0.01 at each strain of the series. The saddle, to twice those forces, came from a minimum-mode search that tested its curvature and order once but not its ends, and was mostly followed by relaxations across that mode and our own Newton steps along it. HSE06 and PBEsol each moved the atoms again, without strain. Each method has its own lattice and elastic constants, and its cutoff's middle is 450 eV in r²SCAN, 390 eV in HSE06 and 390 eV in PBEsol. Each relaxed cell was searched for lower electronic states. A strained one starts from the unstrained structure and magnetic order, so another form may come lower under strain. Dipoles come from the stress less the perfect supercell's, averaged over the defect's own symmetry. Charged formation energies have Kumagai and Oba's correction, with r²SCAN's static permittivity and its slope in the strain. Their dipoles take the band edge's own slope, in place of the program's estimated offset. A barrier is a plain difference of energies.", "known_error": "This kind missed its check against measurements. The main methods missed five measured migration volumes, all small, by 93% of their mean size on average. Only one was in a host with a gap, germanium, where r²SCAN has the right sign but over twice the size. No saddle's anisotropy was checked. A migration volume can depend on the supercell's size, mostly in oxides and Ge. In r²SCAN a larger supercell changed 13 of 77 migration volumes by over 10% and 0.5 Å³, with a median of 19% among those. Ten of them were among the 32 in oxides, and two among the five in Ge.", "definitions": "Strain and stress are positive in tension. The conventional cell's a lies along x and its b in the plane of x and y, and tensors are listed as xx, yy, zz, yz, xz and xy. The elastic dipole is minus the formation energy's slope in the strain, with the atoms' chemical potentials fixed. The relaxation volume is that energy's slope in the pressure, where 1 Å³ is 6.24 meV/GPa. It's the crystal's change of volume at a fixed number of sites. An atom's listed neighbours are only its nearest, and may leave out bonds that are over about a tenth longer. So these volumes and the series leave out the new site that a vacancy's atom may take elsewhere, which its formation volume and enthalpy would include. This ordered cell's [1 0 0] is zinc blende's [1 1 0]. A charged defect's values depend on where its electrons go, and have the Fermi level tied to the valence band's top unless they name the conduction band. Where a strain splits either edge, dipoles and slopes take its mean. The barrier is the saddle's energy over the lowest form's, which needn't lie beside it, and leaves out the defect's formation. The migration dipole is the saddle's less the mean over the lowest form's orientations, and a positive migration volume means that pressure raises the barrier. Under biaxial strain the crystal is a film on the named plane with a free face, and under uniaxial stress a bar along the named direction with free sides, both by linear elasticity. Slopes are for the printed orientation under each equivalent plane or direction. The series takes at each sign the one that lowers the energy most, as if the defect could turn, and does so for the form and the saddle separately, so it gives the easiest copy of this hop, which needn't be enough for long-range travel. The barrier's slopes hold only while a strain splits the lowest form's orientations by less than kT.", "notes": ["Another saddle on the path lay within 0.15 eV of this one, and could become the highest under strain.", "Another form lay within 0.15 eV of the lowest, and could fall below it under strain.", "This charge needn't be the stable one at a given Fermi level.", "Without strain, one such path runs only within one plane, or any equivalent one, and the search found none as low that spreads further."], "host_crystal": {"space_group": "P-4m2", "a_b_c_Å": {"r²SCAN": [4.153, 4.153, 5.922], "HSE06": [4.16, 4.16, 5.926], "PBEsol": [4.144, 4.144, 5.903]}, "volume_per_atom_Å3": {"r²SCAN": 25.54, "HSE06": 25.64, "PBEsol": 25.35}, "bulk_modulus_GPa": {"r²SCAN": 64, "HSE06": 64, "PBEsol": 61}, "elastic_constants_in_r²SCAN_GPa": {"C11": 118, "C12": 25, "C13": 48, "C33": 99, "C44": 46, "C66": 24}, "band_gap_eV": {"r²SCAN": 0.3, "HSE06": 0.61}, "gap_under_pressure_meV_per_GPa": {"r²SCAN": 96.0, "HSE06": 103.9}}, "lowest_form": {"charge": 1, "net_spin_μB": 0, "structure_in_r²SCAN": {"point_group_within_0.04_Å": "m", "in_words": "One P has 2 Ga at 2.33 to 2.42 Å and 2 In at 2.58 Å, and lies on a site of As, which in the perfect crystal has 4 neighbours at a mean 2.55 Å. A site of As, which in the perfect crystal has 4 neighbours at a mean 2.55 Å, is empty, with 2 In at 2.12 Å and 2 Ga at 3.00 to 3.03 Å from its middle. The host's other largest moves are In by 0.56 Å, In by 0.56 Å, Ga by 0.56 Å and Ga by 0.52 Å.", "nearest_atoms_Å": ["P -2.14 0.00 -0.02", "In 2.14 1.53 -1.46", "In 2.14 -1.53 -1.46", "Ga -0.45 0.00 1.59", "Ga -4.13 0.00 1.36", "In -2.01 2.05 -1.57", "In -2.01 -2.05 -1.57", "Ga 4.67 0.00 1.62"]}, "Bader_charges_and_volumes_in_r²SCAN": "P -0.93 e and 29.0 Å³; the perfect host's As -0.80 e and 30.9 Å³; the perfect host's Ga +0.78 e and 17.3 Å³; the perfect host's In +0.83 e and 22.9 Å³", "elastic_dipole_eV": {"r²SCAN": [1.8, -12.3, -6.4, 0.0, 0.0, 0.0], "HSE06": [2.2, -12.4, -6.0, 0.0, 0.0, 0.0]}, "relaxation_volume_Å3": {"r²SCAN": -14.1, "HSE06": -13.5}, "relaxation_volume_with_the_Fermi_level_at_the_conduction_band_Å3": {"r²SCAN": 1.3, "HSE06": 3.2}}, "saddle": {"charge": 1, "net_spin_μB": 0, "structure_in_r²SCAN": {"point_group_within_0.04_Å": "1", "in_words": "One P lies between the sites, with 1 Ga at 2.38 Å and 2 In at 2.43 to 2.57 Å. A site of As, which in the perfect crystal has 4 neighbours at a mean 2.55 Å, is empty, with 1 In at 2.07 Å, 1 Ga at 2.77 Å, 1 Ga at 3.01 Å and 1 In at 3.66 Å from its middle. A site of As, which in the perfect crystal has 4 neighbours at a mean 2.55 Å, is empty, with 1 In at 2.17 Å, 2 Ga at 2.49 to 2.64 Å and 1 In at 2.58 Å from its middle. The host's other largest moves are In by 1.07 Å, In by 0.69 Å, Ga by 0.53 Å and Ga by 0.33 Å.", "nearest_atoms_Å": ["P 0.02 0.54 0.56", "In 2.55 -0.97 -0.53", "In -1.79 -1.08 0.45", "Ga 1.26 0.77 2.59", "Ga -3.21 0.58 2.55", "In -0.90 2.76 -0.32", "Ga 1.15 1.08 -3.29", "Ga 1.02 -3.84 -3.50"]}, "Bader_charges_and_volumes_in_r²SCAN": "P -0.81 e and 29.5 Å³", "elastic_dipole_eV": {"r²SCAN": [3.8, 0.0, -4.8, -2.1, -1.9, 6.1], "HSE06": [4.1, 1.0, -3.7, -2.3, -1.4, 5.9]}, "relaxation_volume_Å3": {"r²SCAN": -0.6, "HSE06": 1.4}, "relaxation_volume_with_the_Fermi_level_at_the_conduction_band_Å3": {"r²SCAN": 14.8, "HSE06": 18.0}}, "hop": {"largest_moves_between_its_ends": "P by (1.4, -0.3, -1.0) Å and In by (-1.2, 0.4, 0.9) Å", "barrier_eV": {"r²SCAN": 2.47, "HSE06": 2.55, "PBEsol": 2.18}, "migration_dipole_eV": {"r²SCAN": [9.1, 5.2, 1.6, -2.1, -1.9, 6.1], "HSE06": [9.2, 6.1, 2.2, -2.3, -1.4, 5.9], "PBEsol": [7.6, 3.6, 0.8, -1.3, -2.1, 6.1]}, "migration_volume_Å3": {"r²SCAN": 13.5, "HSE06": 14.9, "PBEsol": 10.6}, "slopes_of_the_barrier": {"meV_per_%_of_biaxial_strain": {"(0 0 1)": {"r²SCAN": -127, "HSE06": -132, "PBEsol": -105}}, "meV_per_%_of_strain_under_uniaxial_stress": {"[1 0 0]": {"r²SCAN": -82, "HSE06": -80, "PBEsol": -69}, "[0 1 0]": {"r²SCAN": -43, "HSE06": -49, "PBEsol": -26}}}, "classical_rates_with_an_assumed_prefactor_of_1e13_per_s": {"at_400_°C": {"log10_of_hops_per_s": {"r²SCAN": -5.5, "HSE06": -6.1, "PBEsol": -3.3}, "factor_at_1_GPa_of_pressure": {"r²SCAN": 0.23, "HSE06": 0.2, "PBEsol": 0.32}, "range_of_the_methods_in_decades": 2.8}}}, "agreement_of_the_methods": "Each of the defect's volumes and slopes has 2 to 3 methods. Of the 8 that aren't close to zero, they differ on the sign of 1 (the volume of the saddle), and their range is a median 25% of the largest size. A repeat with r²SCAN in VASP gave no value of the migration volume. Its run didn't finish.", "series_in_r²SCAN": {"hydrostatic_pressure": {"volume_change_%": [-1.5, 0.0, 1.5], "pressure_GPa": [1.0, 0.0, -0.92], "lowest_form": {"mean_distance_from_P_to_its_2_nearest_Ga_Å": [2.365, 2.375, 2.385], "mean_distance_from_an_empty_site_of_As_to_its_neighbours_Å": [2.532, 2.57, 2.608]}, "saddle": {"mean_distance_from_P_to_its_1_nearest_Ga_Å": [2.378, 2.384, 2.391], "mean_distance_from_an_empty_site_of_As_to_its_neighbours_Å": [2.643, 2.674, 2.709]}, "barrier_eV": [2.549, 2.475, 2.387]}, "biaxial_strain_on_(0 0 1)": {"strain_%": [-2.0, -1.0, 0.0, 1.0, 2.0], "stress_GPa": [-2.09, -1.0, 0.0, 0.94, 1.8], "volume_change_per_unit_strain": 1.04, "lowest_form": {"mean_distance_from_P_to_its_2_nearest_Ga_Å": [2.366, 2.37, 2.375, 2.379, 2.384], "mean_distance_from_an_empty_site_of_As_to_its_neighbours_Å": [2.538, 2.555, 2.57, 2.588, 2.605]}, "saddle": {"mean_distance_from_P_to_its_1_nearest_Ga_Å": [2.377, 2.381, 2.384, 2.387, 2.389], "mean_distance_from_an_empty_site_of_As_to_its_neighbours_Å": [2.636, 2.657, 2.674, 2.692, 2.713]}, "barrier_eV": [2.706, 2.597, 2.475, 2.343, 2.204]}, "uniaxial_stress_along_[1 0 0]_unless_another_is_named": {"strain_%": [-1.0, 0.0, 1.0], "stress_GPa": [-0.98, 0.0, 0.93], "volume_change_per_unit_strain": 0.51, "lowest_form": {"direction": ["[0 1 0]", null, "[1 0 0]"], "mean_distance_from_P_to_its_2_nearest_Ga_Å": [2.374, 2.375, 2.378], "mean_distance_from_an_empty_site_of_As_to_its_neighbours_Å": [2.573, 2.57, 2.588]}, "saddle": {"direction": ["[0 1 0]", null, "[1 0 0]"], "mean_distance_from_P_to_its_1_nearest_Ga_Å": [2.382, 2.384, 2.386], "mean_distance_from_an_empty_site_of_As_to_its_neighbours_Å": [2.66, 2.674, 2.681]}, "barrier_eV": [2.584, 2.475, 2.465]}}, "run_times": ["r²SCAN relaxation and search for lower states of the perfect supercell, in our DFT code (256 atoms): 312 s on 32 vCPUs (AMD EPYC).", "r²SCAN relaxation and search for lower states, in our DFT code (255 atoms): 317 s on 32 vCPUs (AMD EPYC).", "r²SCAN relaxations and searches for lower states under strain of the perfect supercell, in our DFT code, 4 runs (256 atoms): 576 to 941 s each on 32 vCPUs (AMD EPYC).", "r²SCAN relaxations and searches for lower states under strain, in our DFT code (255 atoms): 2,375 s on 32 vCPUs (AMD EPYC).", "r²SCAN saddle search and search for lower states, in our DFT code (255 atoms): 3,026 s on 32 vCPUs (AMD EPYC).", "r²SCAN saddle searches and searches for lower states under strain, in our DFT code (255 atoms): 20,023 s on 32 vCPUs (AMD EPYC).", "HSE06 relaxation and search for lower states of the perfect supercell, in our DFT code (256 atoms): 104 s on one H200.", "HSE06 relaxation and search for lower states, in our DFT code (255 atoms): 103 s on one H200.", "HSE06 saddle search and search for lower states, in our DFT code (255 atoms): 706 s on one H200.", "PBEsol relaxation and search for lower states of the perfect supercell, in our DFT code (256 atoms): 207 s on 32 vCPUs (AMD EPYC).", "PBEsol relaxation and search for lower states, in our DFT code (255 atoms): 295 s on 32 vCPUs (AMD EPYC).", "PBEsol saddle search and search for lower states, in our DFT code (255 atoms): 781 s on 32 vCPUs (AMD EPYC)."]}